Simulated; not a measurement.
{"material": "amorphous Ta₀.₇Al₀.₃O₂.₂ on GaN", "family": "amorphous insulators on GaN and silicon carbide", "design": {"channel": "GaN", "host": "Ta", "guest": "Al", "share": 0.3, "nitrogen": 0}, "what": "one periodic stack of amorphous Ta₀.₇Al₀.₃O₂.₂ and GaN(0001), with two interfaces", "formula": "Al10Ga120Ta24H18N120O84", "method": "Quenched from the melt with the learned potential PET-MAD, and partly relaxed in r²SCAN with the channel's inner planes held. The barriers use this stack's line-up, HSE06 edges for the channel, and dielectric-dependent PBE0 edges for the vibrating glass. The channel is two mirrored halves, whose backs are capped with hydrogen and face each other across a gap.", "check_against_measurements": {"summary": "Barriers for holes were compared with 18 photoemission values from three groups, mostly of simple oxides on GaN. A change of insulator within one group's values was 0.63 eV off, against 1.03 eV for predicting no change, but among the metal oxides alone it was hardly better than predicting no change. Barriers for electrons failed the same check (1.6 eV off, no better than no change), and oxynitrides, the interface's own dipole and the other properties are unchecked.", "properties": {"barrier for holes": {"bar": "missed, with an error in a change of 0.63 eV, where 0.5 was allowed and predicting no change gives 1.03", "least_change_taken_as_resolved": "0.65 eV"}}, "failed": {"barrier for electrons": "an error in a change of 1.63 eV, against a bar of 0.50 and 1.60 for predicting no change"}}, "known_limit": "Against 12 measured cases on GaN and SiC, ten of this method's conduction edges were within about 0.8 eV, as often high as low. MgO's was about 3 eV too low, and that of an oxide of Al and Ti 1.5 eV too high. So a change in the barrier for electrons between insulators was no better than predicting none.", "caveats": ["By our own rule, a cell is partly crystallised if its cations' strongest Bragg peak is over half a perfect crystal's. Glassy ones have 0.15 to 0.4 of it, and some lie between.", "The hybrid's gaps of these glasses can miss those of real films by about 2 eV either way. Silica's is 9.9 eV against a measured 8.9 (Afanas'ev and Stesmans, 2000), and MgO's barriers on GaN are 2.3 eV for holes and 0.1 for electrons, against a measured 1.2 and 2.8 (Supardan and colleagues, 2019)."], "against_photoemission": "This very pair wasn't compared. In the check's Ta₂O₅ on GaN, the insulator's conduction edge over the channel's valence edge is 0.78 eV above one group's measured value, and the barrier for holes is 0.44 eV above one group's measured value. This design may miss by another amount.", "quench_ps": 13.8, "partly_crystallised": false, "strongest_bragg_peak_of_the_cations": 0.223, "barriers_ev": {"electrons": 1.713, "holes": 1.217}, "r2scan_gap_at_one_k_point_ev": 2.404, "largest_force_left_ev_angstrom": 0.1, "structure_from_learned_potential": {"lattice_angstrom": [[9.567, 5.524, 0.0], [-9.567, 5.524, 0.0], [0.0, 0.0, 46.124]], "sites_fractional": [["Ga", 0.0023, 0.5024, 0.6084], ["Ga", 0.1623, 0.8344, 0.6094], ["Ga", 0.9981, 0.0033, 0.6072], ["Ga", 0.1704, 0.3386, 0.61], ["Ga", 0.3345, 0.6704, 0.609], ["Ga", 0.3322, 0.1719, 0.6089], ["Ga", 0.5029, 0.5047, 0.6088], ["Ga", 0.6642, 0.834, 0.6077], ["Ga", 0.4982, 0.0022, 0.6062], ["Ga", 0.6698, 0.3381, 0.6075], ["Ga", 0.8343, 0.6687, 0.6046], ["Ga", 0.8309, 0.1694, 0.6086], ["N", 0.1677, 0.6701, 0.5951], ["N", 0.3291, 0.0032, 0.5954], ["N", 0.1657, 0.1712, 0.5948], ["N", 0.336, 0.5043, 0.5949], ["N", 0.4979, 0.8341, 0.5934], ["N", 0.5014, 0.3364, 0.5948], ["N", 0.6657, 0.6691, 0.5936], ["N", 0.83, 0.0028, 0.5949], ["N", 0.6655, 0.1694, 0.5939], ["N", 0.838, 0.5027, 0.5932], ["N", 0.0002, 0.8381, 0.593], ["N", 0.002, 0.334, 0.5951], ["Ga", 0.1669, 0.6672, 0.5525], ["Ga", 0.332, 0.0004, 0.5525], ["Ga", 0.1667, 0.1678, 0.5523], ["Ga", 0.3337, 0.5006, 0.5525], ["Ga", 0.4993, 0.8326, 0.5517], ["Ga", 0.5002, 0.3338, 0.5523], ["Ga", 0.6657, 0.6667, 0.5516], ["Ga", 0.8326, 0.0004, 0.5522], ["Ga", 0.6669, 0.1672, 0.5518], ["Ga", 0.8344, 0.4999, 0.5514], ["Ga", 0.0007, 0.8343, 0.5515], ["Ga", 0.0008, 0.3333, 0.5525], ["N", 0.0, 0.5, 0.5381], ["N", 0.1667, 0.8333, 0.5381], ["N", 0.0, 0.0, 0.5381], ["N", 0.1667, 0.3333, 0.5381], ["N", 0.3333, 0.6667, 0.5381], ["N", 0.3333, 0.1667, 0.5381], ["N", 0.5, 0.5, 0.5381], ["N", 0.6667, 0.8333, 0.5381], ["N", 0.5, 0.0, 0.5381], ["N", 0.6667, 0.3333, 0.5381], ["N", 0.8333, 0.6667, 0.5381], ["N", 0.8333, 0.1667, 0.5381], ["Ga", 0.0, 0.5, 0.4957], ["Ga", 0.1667, 0.8333, 0.4957], ["Ga", 0.0, 0.0, 0.4957], ["Ga", 0.1667, 0.3333, 0.4957], ["Ga", 0.3333, 0.6667, 0.4957], ["Ga", 0.3333, 0.1667, 0.4957], ["Ga", 0.5, 0.5, 0.4957], ["Ga", 0.6667, 0.8333, 0.4957], ["Ga", 0.5, 0.0, 0.4957], ["Ga", 0.6667, 0.3333, 0.4957], ["Ga", 0.8333, 0.6667, 0.4957], ["Ga", 0.8333, 0.1667, 0.4957], ["N", 0.1667, 0.6667, 0.4818], ["N", 0.3333, 1.0, 0.4818], ["N", 0.1667, 0.1667, 0.4818], ["N", 0.3333, 0.5, 0.4818], ["N", 0.5, 0.8333, 0.4818], ["N", 0.5, 0.3333, 0.4818], ["N", 0.6667, 0.6667, 0.4818], ["N", 0.8333, 1.0, 0.4818], ["N", 0.6667, 0.1667, 0.4818], ["N", 0.8333, 0.5, 0.4818], ["N", 0.0, 0.8333, 0.4818], ["N", 1.0, 0.3333, 0.4818], ["Ga", 0.1667, 0.6667, 0.4394], ["Ga", 0.3333, 1.0, 0.4394], ["Ga", 0.1667, 0.1667, 0.4394], ["Ga", 0.3333, 0.5, 0.4394], ["Ga", 0.5, 0.8333, 0.4394], ["Ga", 0.5, 0.3333, 0.4394], ["Ga", 0.6667, 0.6667, 0.4394], ["Ga", 0.8333, 1.0, 0.4394], ["Ga", 0.6667, 0.1667, 0.4394], ["Ga", 0.8333, 0.5, 0.4394], ["Ga", 0.0, 0.8333, 0.4394], ["Ga", 1.0, 0.3333, 0.4394], ["N", 0.0, 0.5, 0.4255], ["N", 0.1667, 0.8333, 0.4255], ["N", 0.0, 0.0, 0.4255], ["N", 0.1667, 0.3333, 0.4255], ["N", 0.3333, 0.6667, 0.4255], ["N", 0.3333, 0.1667, 0.4255], ["N", 0.5, 0.5, 0.4255], ["N", 0.6667, 0.8333, 0.4255], ["N", 0.5, 0.0, 0.4255], ["N", 0.6667, 0.3333, 0.4255], ["N", 0.8333, 0.6667, 0.4255], ["N", 0.8333, 0.1667, 0.4255], ["Ga", 0.0, 0.5, 0.3831], ["Ga", 0.1667, 0.8333, 0.3831], ["Ga", 0.0, 0.0, 0.3831], ["Ga", 0.1667, 0.3333, 0.3831], ["Ga", 0.3333, 0.6667, 0.3831], ["Ga", 0.3333, 0.1667, 0.3831], ["Ga", 0.5, 0.5, 0.3831], ["Ga", 0.6667, 0.8333, 0.3831], ["Ga", 0.5, 0.0, 0.3831], ["Ga", 0.6667, 0.3333, 0.3831], ["Ga", 0.8333, 0.6667, 0.3831], ["Ga", 0.8333, 0.1667, 0.3831], ["N", 0.1667, 0.6667, 0.3692], ["N", 0.3333, 1.0, 0.3692], ["N", 0.1667, 0.1667, 0.3692], ["N", 0.3333, 0.5, 0.3692], ["N", 0.5, 0.8333, 0.3692], ["N", 0.5, 0.3333, 0.3692], ["N", 0.6667, 0.6667, 0.3692], ["N", 0.8333, 1.0, 0.3692], ["N", 0.6667, 0.1667, 0.3692], ["N", 0.8333, 0.5, 0.3692], ["N", 0.0, 0.8333, 0.3692], ["N", 1.0, 0.3333, 0.3692], ["H", 0.3333, 1.0, 0.3471], ["H", 0.1667, 0.1667, 0.3471], ["H", 0.3333, 0.5, 0.3471], ["H", 0.5, 0.8333, 0.3471], ["H", 0.6667, 0.6667, 0.3471], ["H", 0.6667, 0.1667, 0.3471], ["H", 0.8333, 0.5, 0.3471], ["H", 0.0, 0.8333, 0.3471], ["H", 1.0, 0.3333, 0.3471], ["Ga", 0.0071, 0.4964, 0.9983], ["Ga", 0.1659, 0.8298, 0.0008], ["Ga", 0.998, 0.9971, 0.9988], ["Ga", 0.1685, 0.3341, 0.003], ["Ga", 0.3391, 0.6711, 0.0009], ["Ga", 0.3313, 0.1657, 0.999], ["Ga", 0.5009, 0.4992, 0.0018], ["Ga", 0.6685, 0.8394, 0.9974], ["Ga", 0.5009, 0.0005, 0.0004], ["Ga", 0.6731, 0.3376, 0.0062], ["Ga", 0.8318, 0.6616, 0.9993], ["Ga", 0.8385, 0.173, 0.9998], ["N", 0.1691, 0.6665, 0.014], ["N", 0.3326, 0.0, 0.0133], ["N", 0.1663, 0.1639, 0.0143], ["N", 0.3354, 0.5034, 0.0149], ["N", 0.5059, 0.8381, 0.0147], ["N", 0.5018, 0.329, 0.0147], ["N", 0.6668, 0.6704, 0.0127], ["N", 0.835, 0.0033, 0.0128], ["N", 0.6679, 0.167, 0.0139], ["N", 0.8427, 0.4993, 0.0148], ["N", 0.9978, 0.829, 0.0138], ["N", 0.0037, 0.3351, 0.0156], ["Ga", 0.1668, 0.6663, 0.0561], ["Ga", 0.3332, 0.0001, 0.0559], ["Ga", 0.1662, 0.1655, 0.0563], ["Ga", 0.3333, 0.5009, 0.0568], ["Ga", 0.5015, 0.8338, 0.0563], ["Ga", 0.4989, 0.3321, 0.0571], ["Ga", 0.6671, 0.6683, 0.0556], ["Ga", 0.8336, 0.0002, 0.0555], ["Ga", 0.667, 0.1654, 0.0567], ["Ga", 0.8365, 0.5014, 0.0569], ["Ga", 0.9997, 0.8329, 0.056], ["Ga", 0.0003, 0.3341, 0.0569], ["N", 0.0, 0.5, 0.0702], ["N", 0.1667, 0.8333, 0.0702], ["N", 0.0, 0.0, 0.0702], ["N", 0.1667, 0.3333, 0.0702], ["N", 0.3333, 0.6667, 0.0702], ["N", 0.3333, 0.1667, 0.0702], ["N", 0.5, 0.5, 0.0702], ["N", 0.6667, 0.8333, 0.0702], ["N", 0.5, 0.0, 0.0702], ["N", 0.6667, 0.3333, 0.0702], ["N", 0.8333, 0.6667, 0.0702], ["N", 0.8333, 0.1667, 0.0702], ["Ga", 0.0, 0.5, 0.1126], ["Ga", 0.1667, 0.8333, 0.1126], ["Ga", 0.0, 0.0, 0.1126], ["Ga", 0.1667, 0.3333, 0.1126], ["Ga", 0.3333, 0.6667, 0.1126], ["Ga", 0.3333, 0.1667, 0.1126], ["Ga", 0.5, 0.5, 0.1126], ["Ga", 0.6667, 0.8333, 0.1126], ["Ga", 0.5, 0.0, 0.1126], ["Ga", 0.6667, 0.3333, 0.1126], ["Ga", 0.8333, 0.6667, 0.1126], ["Ga", 0.8333, 0.1667, 0.1126], ["N", 0.1667, 0.6667, 0.1265], ["N", 0.3333, 1.0, 0.1265], ["N", 0.1667, 0.1667, 0.1265], ["N", 0.3333, 0.5, 0.1265], ["N", 0.5, 0.8333, 0.1265], ["N", 0.5, 0.3333, 0.1265], ["N", 0.6667, 0.6667, 0.1265], ["N", 0.8333, 1.0, 0.1265], ["N", 0.6667, 0.1667, 0.1265], ["N", 0.8333, 0.5, 0.1265], ["N", 0.0, 0.8333, 0.1265], ["N", 1.0, 0.3333, 0.1265], ["Ga", 0.1667, 0.6667, 0.1689], ["Ga", 0.3333, 1.0, 0.1689], ["Ga", 0.1667, 0.1667, 0.1689], ["Ga", 0.3333, 0.5, 0.1689], ["Ga", 0.5, 0.8333, 0.1689], ["Ga", 0.5, 0.3333, 0.1689], ["Ga", 0.6667, 0.6667, 0.1689], ["Ga", 0.8333, 1.0, 0.1689], ["Ga", 0.6667, 0.1667, 0.1689], ["Ga", 0.8333, 0.5, 0.1689], ["Ga", 0.0, 0.8333, 0.1689], ["Ga", 1.0, 0.3333, 0.1689], ["N", 0.0, 0.5, 0.1828], ["N", 0.1667, 0.8333, 0.1828], ["N", 0.0, 0.0, 0.1828], ["N", 0.1667, 0.3333, 0.1828], ["N", 0.3333, 0.6667, 0.1828], ["N", 0.3333, 0.1667, 0.1828], ["N", 0.5, 0.5, 0.1828], ["N", 0.6667, 0.8333, 0.1828], ["N", 0.5, 0.0, 0.1828], ["N", 0.6667, 0.3333, 0.1828], ["N", 0.8333, 0.6667, 0.1828], ["N", 0.8333, 0.1667, 0.1828], ["Ga", 0.0, 0.5, 0.2252], ["Ga", 0.1667, 0.8333, 0.2252], ["Ga", 0.0, 0.0, 0.2252], ["Ga", 0.1667, 0.3333, 0.2252], ["Ga", 0.3333, 0.6667, 0.2252], ["Ga", 0.3333, 0.1667, 0.2252], ["Ga", 0.5, 0.5, 0.2252], ["Ga", 0.6667, 0.8333, 0.2252], ["Ga", 0.5, 0.0, 0.2252], ["Ga", 0.6667, 0.3333, 0.2252], ["Ga", 0.8333, 0.6667, 0.2252], ["Ga", 0.8333, 0.1667, 0.2252], ["N", 0.1667, 0.6667, 0.2391], ["N", 0.3333, 1.0, 0.2391], ["N", 0.1667, 0.1667, 0.2391], ["N", 0.3333, 0.5, 0.2391], ["N", 0.5, 0.8333, 0.2391], ["N", 0.5, 0.3333, 0.2391], ["N", 0.6667, 0.6667, 0.2391], ["N", 0.8333, 1.0, 0.2391], ["N", 0.6667, 0.1667, 0.2391], ["N", 0.8333, 0.5, 0.2391], ["N", 0.0, 0.8333, 0.2391], ["N", 1.0, 0.3333, 0.2391], ["H", 0.3333, 1.0, 0.2612], ["H", 0.1667, 0.1667, 0.2612], ["H", 0.3333, 0.5, 0.2612], ["H", 0.5, 0.8333, 0.2612], ["H", 0.6667, 0.6667, 0.2612], ["H", 0.6667, 0.1667, 0.2612], ["H", 0.8333, 0.5, 0.2612], ["H", 0.0, 0.8333, 0.2612], ["H", 1.0, 0.3333, 0.2612], ["O", 0.6385, 0.9864, 0.6955], ["Ta", 0.9926, 0.8568, 0.6688], ["Ta", 0.8963, 0.992, 0.8379], ["O", 0.9324, 0.0959, 0.8043], ["Ta", 0.3466, 0.2348, 0.7475], ["O", 0.5776, 0.6196, 0.7027], ["O", 0.4069, 0.5318, 0.8106], ["O", 0.0763, 0.0444, 0.8568], ["O", 0.9712, 0.1993, 0.8574], ["O", 0.8589, 0.6312, 0.8561], ["O", 0.3922, 0.9256, 0.7505], ["Ta", 0.4474, 0.6032, 0.7293], ["O", 0.9134, 0.8506, 0.8213], ["O", 0.1486, 0.9795, 0.9079], ["Ta", 0.4933, 0.41, 0.8204], ["Al", 0.1391, 0.9691, 0.9454], ["Ta", 0.0479, 0.3847, 0.8537], ["O", 0.1884, 0.0674, 0.7565], ["O", 0.6771, 0.8558, 0.8302], ["Ta", 0.2348, 0.0761, 0.8743], ["O", 0.4601, 0.8144, 0.7982], ["O", 0.9068, 0.1119, 0.923], ["O", 0.6591, 0.0798, 0.8543], ["O", 0.9838, 0.6557, 0.9162], ["O", 0.8057, 0.7663, 0.919], ["Ta", 0.5052, 0.8516, 0.6683], ["O", 0.4155, 0.2943, 0.7877], ["O", 0.5026, 0.0047, 0.9605], ["O", 0.1581, 0.8245, 0.9594], ["O", 0.3786, 0.932, 0.6978], ["O", 0.2567, 0.6992, 0.9154], ["O", 0.8598, 0.3775, 0.8532], ["O", 0.5677, 0.7061, 0.7611], ["Ta", 0.6795, 0.2141, 0.8269], ["O", 0.905, 0.7886, 0.7526], ["O", 0.1567, 0.6249, 0.6966], ["O", 0.7385, 0.472, 0.9046], ["O", 0.6596, 0.5997, 0.8088], ["O", 0.4893, 0.9796, 0.6454], ["O", 0.2741, 0.4708, 0.6994], ["Ta", 0.7818, 0.9181, 0.9213], ["O", 0.432, 0.7888, 0.8607], ["O", 0.9919, 0.3564, 0.696], ["Al", 0.1844, 0.5191, 0.6686], ["Al", 0.6504, 0.3669, 0.7175], ["O", 0.3912, 0.9399, 0.9055], ["O", 0.7173, 0.4807, 0.7476], ["O", 0.7921, 0.9373, 0.877], ["Ta", 0.5588, 0.058, 0.7212], ["O", 0.9107, 0.6087, 0.7958], ["O", 0.5227, 0.0952, 0.8053], ["O", 0.6218, 0.3519, 0.8313], ["Ta", 0.8939, 0.5243, 0.881], ["O", 0.8645, 0.2436, 0.9633], ["O", 0.4982, 0.209, 0.7352], ["O", 0.8269, 0.6757, 0.6442], ["Ta", 0.3084, 0.3193, 0.9386], ["O", 0.3793, 0.4239, 0.7464], ["O", 0.6296, 0.8201, 0.6474], ["O", 0.6739, 0.8755, 0.9574], ["O", 0.209, 0.3794, 0.6499], ["Ta", 0.2802, 0.7876, 0.8763], ["O", 0.3419, 0.2664, 0.8482], ["Al", 0.1159, 0.6645, 0.9389], ["Ta", 0.8389, 0.3441, 0.6702], ["O", 0.9756, 0.3996, 0.9026], ["O", 0.7124, 0.3738, 0.6463], ["O", 0.6983, 0.2427, 0.704], ["O", 0.1183, 0.8204, 0.6482], ["O", 0.8197, 0.1972, 0.6482], ["O", 0.6452, 0.0508, 0.7547], ["O", 0.5166, 0.5062, 0.6495], ["Ta", 0.3666, 0.4148, 0.8788], ["O", 0.9854, 0.9934, 0.6471], ["O", 0.2415, 0.4683, 0.8652], ["O", 0.9892, 0.962, 0.9598], ["O", 0.5274, 0.5218, 0.8589], ["O", 0.0907, 0.9427, 0.7021], ["O", 0.3464, 0.2408, 0.9014], ["Ta", 0.9003, 0.6163, 0.7565], ["O", 0.8078, 0.2519, 0.7981], ["O", 0.1625, 0.3085, 0.9123], ["O", 0.051, 0.3, 0.7563], ["O", 0.827, 0.7514, 0.6926], ["Al", 0.6199, 0.9082, 0.8645], ["O", 0.055, 0.51, 0.9591], ["Ta", 0.6953, 0.5773, 0.6757], ["O", 0.426, 0.4895, 0.9161], ["Al", 0.8354, 0.6706, 0.821], ["O", 0.281, 0.232, 0.7075], ["O", 0.7998, 0.4982, 0.6937], ["O", 0.1067, 0.6214, 0.8659], ["Al", 0.5036, 0.9691, 0.7807], ["O", 0.1126, 0.7704, 0.7417], ["Ta", 0.3507, 0.3456, 0.6743], ["Ta", 0.5483, 0.7102, 0.8018], ["O", 0.4333, 0.7469, 0.7067], ["O", 0.5378, 0.3865, 0.6921], ["O", 0.2698, 0.6141, 0.7461], ["Al", 0.8098, 0.6162, 0.9287], ["O", 0.1573, 0.3217, 0.963], ["O", 0.2664, 0.9379, 0.8577], ["O", 0.3257, 0.21, 0.6481], ["O", 0.0752, 0.395, 0.8145], ["Al", 0.0705, 0.9101, 0.7393], ["Ta", 0.452, 0.8587, 0.9347], ["Ta", 0.0036, 0.3059, 0.9336], ["O", 0.3702, 0.7118, 0.9623], ["Al", 0.967, 0.2578, 0.7905], ["O", 0.4391, 0.4181, 0.9669], ["Ta", 0.2688, 0.7719, 0.7225], ["Ta", 0.0984, 0.4421, 0.7299], ["O", 0.3309, 0.674, 0.6503], ["O", 0.5947, 0.8772, 0.9066], ["O", 0.9806, 0.4991, 0.7452], ["O", 0.7806, 0.5802, 0.9646], ["O", 0.0152, 0.4842, 0.6489], ["O", 0.2808, 0.1378, 0.9585]]}, "structure_after_r2scan": {"lattice_angstrom": [[9.567, 5.524, 0.0], [-9.567, 5.524, 0.0], [0.0, 0.0, 46.124]], "sites_fractional": [["Ga", 0.0012, 0.5001, 0.6086], ["Ga", 0.1609, 0.8325, 0.6095], ["Ga", 0.9965, 0.001, 0.6073], ["Ga", 0.1693, 0.3361, 0.6097], ["Ga", 0.3337, 0.6681, 0.6088], ["Ga", 0.3313, 0.1698, 0.6087], ["Ga", 0.5016, 0.5021, 0.6086], ["Ga", 0.6633, 0.8319, 0.6076], ["Ga", 0.4976, 0.9999, 0.6065], ["Ga", 0.6692, 0.3368, 0.6077], ["Ga", 0.8334, 0.6667, 0.6044], ["Ga", 0.8297, 0.1678, 0.6083], ["N", 0.1667, 0.6684, 0.5953], ["N", 0.3285, 0.001, 0.5955], ["N", 0.1643, 0.1686, 0.5948], ["N", 0.3352, 0.5024, 0.5947], ["N", 0.4972, 0.8322, 0.5934], ["N", 0.5007, 0.3344, 0.5947], ["N", 0.6648, 0.6672, 0.5935], ["N", 0.8289, 0.001, 0.5948], ["N", 0.664, 0.1678, 0.594], ["N", 0.8375, 0.501, 0.5932], ["N", 0.9992, 0.8363, 0.593], ["N", 0.001, 0.3324, 0.5949], ["Ga", 0.1668, 0.6671, 0.5526], ["Ga", 0.332, 0.0001, 0.5526], ["Ga", 0.1665, 0.1675, 0.5524], ["Ga", 0.3337, 0.5005, 0.5525], ["Ga", 0.4993, 0.8325, 0.5517], ["Ga", 0.5002, 0.3336, 0.5523], ["Ga", 0.6656, 0.6666, 0.5516], ["Ga", 0.8326, 0.0002, 0.5522], ["Ga", 0.6665, 0.167, 0.5519], ["Ga", 0.8344, 0.4997, 0.5515], ["Ga", 0.0007, 0.8342, 0.5515], ["Ga", 0.0006, 0.3332, 0.5525], ["N", 0.0, 0.5, 0.5381], ["N", 0.1667, 0.8333, 0.5381], ["N", 0.0, 0.0, 0.5381], ["N", 0.1667, 0.3333, 0.5381], ["N", 0.3333, 0.6667, 0.5381], ["N", 0.3333, 0.1667, 0.5381], ["N", 0.5, 0.5, 0.5381], ["N", 0.6667, 0.8333, 0.5381], ["N", 0.5, 0.0, 0.5381], ["N", 0.6667, 0.3333, 0.5381], ["N", 0.8333, 0.6667, 0.5381], ["N", 0.8333, 0.1667, 0.5381], ["Ga", 0.0, 0.5, 0.4957], ["Ga", 0.1667, 0.8333, 0.4957], ["Ga", 0.0, 0.0, 0.4957], ["Ga", 0.1667, 0.3333, 0.4957], ["Ga", 0.3333, 0.6667, 0.4957], ["Ga", 0.3333, 0.1667, 0.4957], ["Ga", 0.5, 0.5, 0.4957], ["Ga", 0.6667, 0.8333, 0.4957], ["Ga", 0.5, 0.0, 0.4957], ["Ga", 0.6667, 0.3333, 0.4957], ["Ga", 0.8333, 0.6667, 0.4957], ["Ga", 0.8333, 0.1667, 0.4957], ["N", 0.1667, 0.6667, 0.4818], ["N", 0.3333, 1.0, 0.4818], ["N", 0.1667, 0.1667, 0.4818], ["N", 0.3333, 0.5, 0.4818], ["N", 0.5, 0.8333, 0.4818], ["N", 0.5, 0.3333, 0.4818], ["N", 0.6667, 0.6667, 0.4818], ["N", 0.8333, 1.0, 0.4818], ["N", 0.6667, 0.1667, 0.4818], ["N", 0.8333, 0.5, 0.4818], ["N", 0.0, 0.8333, 0.4818], ["N", 1.0, 0.3333, 0.4818], ["Ga", 0.1667, 0.6667, 0.4394], ["Ga", 0.3333, 1.0, 0.4394], ["Ga", 0.1667, 0.1667, 0.4394], ["Ga", 0.3333, 0.5, 0.4394], ["Ga", 0.5, 0.8333, 0.4394], ["Ga", 0.5, 0.3333, 0.4394], ["Ga", 0.6667, 0.6667, 0.4394], ["Ga", 0.8333, 1.0, 0.4394], ["Ga", 0.6667, 0.1667, 0.4394], ["Ga", 0.8333, 0.5, 0.4394], ["Ga", 0.0, 0.8333, 0.4394], ["Ga", 1.0, 0.3333, 0.4394], ["N", 0.0, 0.5, 0.4255], ["N", 0.1667, 0.8333, 0.4255], ["N", 0.0, 0.0, 0.4255], ["N", 0.1667, 0.3333, 0.4255], ["N", 0.3333, 0.6667, 0.4255], ["N", 0.3333, 0.1667, 0.4255], ["N", 0.5, 0.5, 0.4255], ["N", 0.6667, 0.8333, 0.4255], ["N", 0.5, 0.0, 0.4255], ["N", 0.6667, 0.3333, 0.4255], ["N", 0.8333, 0.6667, 0.4255], ["N", 0.8333, 0.1667, 0.4255], ["Ga", 0.0, 0.5, 0.3831], ["Ga", 0.1667, 0.8333, 0.3831], ["Ga", 0.0, 0.0, 0.3831], ["Ga", 0.1667, 0.3333, 0.3831], ["Ga", 0.3333, 0.6667, 0.3831], ["Ga", 0.3333, 0.1667, 0.3831], ["Ga", 0.5, 0.5, 0.3831], ["Ga", 0.6667, 0.8333, 0.3831], ["Ga", 0.5, 0.0, 0.3831], ["Ga", 0.6667, 0.3333, 0.3831], ["Ga", 0.8333, 0.6667, 0.3831], ["Ga", 0.8333, 0.1667, 0.3831], ["N", 0.1667, 0.6667, 0.3692], ["N", 0.3333, 1.0, 0.3692], ["N", 0.1667, 0.1667, 0.3692], ["N", 0.3333, 0.5, 0.3692], ["N", 0.5, 0.8333, 0.3692], ["N", 0.5, 0.3333, 0.3692], ["N", 0.6667, 0.6667, 0.3692], ["N", 0.8333, 1.0, 0.3692], ["N", 0.6667, 0.1667, 0.3692], ["N", 0.8333, 0.5, 0.3692], ["N", 0.0, 0.8333, 0.3692], ["N", 1.0, 0.3333, 0.3692], ["H", 0.3333, 1.0, 0.3471], ["H", 0.1667, 0.1667, 0.3471], ["H", 0.3333, 0.5, 0.3471], ["H", 0.5, 0.8333, 0.3471], ["H", 0.6667, 0.6667, 0.3471], ["H", 0.6667, 0.1667, 0.3471], ["H", 0.8333, 0.5, 0.3471], ["H", 0.0, 0.8333, 0.3471], ["H", 1.0, 0.3333, 0.3471], ["Ga", 0.0067, 0.4959, 0.9984], ["Ga", 0.1649, 0.8283, 0.0006], ["Ga", 0.997, 0.9954, 0.9985], ["Ga", 0.1674, 0.3328, 0.0029], ["Ga", 0.3384, 0.6699, 0.001], ["Ga", 0.3303, 0.1648, 0.999], ["Ga", 0.4999, 0.4978, 0.0014], ["Ga", 0.6667, 0.8384, 0.9968], ["Ga", 0.4996, 0.9997, 0.0001], ["Ga", 0.673, 0.338, 0.0051], ["Ga", 0.8307, 0.6597, 0.9991], ["Ga", 0.837, 0.1717, 0.9997], ["N", 0.1687, 0.6656, 0.014], ["N", 0.3316, 0.9991, 0.0132], ["N", 0.1653, 0.1628, 0.0142], ["N", 0.3346, 0.5019, 0.0148], ["N", 0.5053, 0.8376, 0.0144], ["N", 0.5013, 0.3281, 0.0145], ["N", 0.6659, 0.6695, 0.0123], ["N", 0.8337, 0.0017, 0.0124], ["N", 0.6669, 0.1667, 0.0136], ["N", 0.8423, 0.4987, 0.0149], ["N", 0.997, 0.8277, 0.0136], ["N", 0.0027, 0.3339, 0.0154], ["Ga", 0.1666, 0.6662, 0.0561], ["Ga", 0.333, 1.0, 0.0558], ["Ga", 0.166, 0.1654, 0.0562], ["Ga", 0.3332, 0.5007, 0.0567], ["Ga", 0.5015, 0.8339, 0.0562], ["Ga", 0.499, 0.332, 0.0569], ["Ga", 0.6669, 0.6684, 0.0554], ["Ga", 0.8334, 0.9999, 0.0552], ["Ga", 0.6668, 0.1656, 0.0565], ["Ga", 0.8363, 0.5012, 0.0568], ["Ga", 0.9995, 0.8327, 0.0558], ["Ga", 0.0002, 0.3341, 0.0567], ["N", 0.0, 0.5, 0.0702], ["N", 0.1667, 0.8333, 0.0702], ["N", 0.0, 0.0, 0.0702], ["N", 0.1667, 0.3333, 0.0702], ["N", 0.3333, 0.6667, 0.0702], ["N", 0.3333, 0.1667, 0.0702], ["N", 0.5, 0.5, 0.0702], ["N", 0.6667, 0.8333, 0.0702], ["N", 0.5, 0.0, 0.0702], ["N", 0.6667, 0.3333, 0.0702], ["N", 0.8333, 0.6667, 0.0702], ["N", 0.8333, 0.1667, 0.0702], ["Ga", 0.0, 0.5, 0.1126], ["Ga", 0.1667, 0.8333, 0.1126], ["Ga", 0.0, 0.0, 0.1126], ["Ga", 0.1667, 0.3333, 0.1126], ["Ga", 0.3333, 0.6667, 0.1126], ["Ga", 0.3333, 0.1667, 0.1126], ["Ga", 0.5, 0.5, 0.1126], ["Ga", 0.6667, 0.8333, 0.1126], ["Ga", 0.5, 0.0, 0.1126], ["Ga", 0.6667, 0.3333, 0.1126], ["Ga", 0.8333, 0.6667, 0.1126], ["Ga", 0.8333, 0.1667, 0.1126], ["N", 0.1667, 0.6667, 0.1265], ["N", 0.3333, 1.0, 0.1265], ["N", 0.1667, 0.1667, 0.1265], ["N", 0.3333, 0.5, 0.1265], ["N", 0.5, 0.8333, 0.1265], ["N", 0.5, 0.3333, 0.1265], ["N", 0.6667, 0.6667, 0.1265], ["N", 0.8333, 1.0, 0.1265], ["N", 0.6667, 0.1667, 0.1265], ["N", 0.8333, 0.5, 0.1265], ["N", 0.0, 0.8333, 0.1265], ["N", 1.0, 0.3333, 0.1265], ["Ga", 0.1667, 0.6667, 0.1689], ["Ga", 0.3333, 1.0, 0.1689], ["Ga", 0.1667, 0.1667, 0.1689], ["Ga", 0.3333, 0.5, 0.1689], ["Ga", 0.5, 0.8333, 0.1689], ["Ga", 0.5, 0.3333, 0.1689], ["Ga", 0.6667, 0.6667, 0.1689], ["Ga", 0.8333, 1.0, 0.1689], ["Ga", 0.6667, 0.1667, 0.1689], ["Ga", 0.8333, 0.5, 0.1689], ["Ga", 0.0, 0.8333, 0.1689], ["Ga", 1.0, 0.3333, 0.1689], ["N", 0.0, 0.5, 0.1828], ["N", 0.1667, 0.8333, 0.1828], ["N", 0.0, 0.0, 0.1828], ["N", 0.1667, 0.3333, 0.1828], ["N", 0.3333, 0.6667, 0.1828], ["N", 0.3333, 0.1667, 0.1828], ["N", 0.5, 0.5, 0.1828], ["N", 0.6667, 0.8333, 0.1828], ["N", 0.5, 0.0, 0.1828], ["N", 0.6667, 0.3333, 0.1828], ["N", 0.8333, 0.6667, 0.1828], ["N", 0.8333, 0.1667, 0.1828], ["Ga", 0.0, 0.5, 0.2252], ["Ga", 0.1667, 0.8333, 0.2252], ["Ga", 0.0, 0.0, 0.2252], ["Ga", 0.1667, 0.3333, 0.2252], ["Ga", 0.3333, 0.6667, 0.2252], ["Ga", 0.3333, 0.1667, 0.2252], ["Ga", 0.5, 0.5, 0.2252], ["Ga", 0.6667, 0.8333, 0.2252], ["Ga", 0.5, 0.0, 0.2252], ["Ga", 0.6667, 0.3333, 0.2252], ["Ga", 0.8333, 0.6667, 0.2252], ["Ga", 0.8333, 0.1667, 0.2252], ["N", 0.1667, 0.6667, 0.2391], ["N", 0.3333, 1.0, 0.2391], ["N", 0.1667, 0.1667, 0.2391], ["N", 0.3333, 0.5, 0.2391], ["N", 0.5, 0.8333, 0.2391], ["N", 0.5, 0.3333, 0.2391], ["N", 0.6667, 0.6667, 0.2391], ["N", 0.8333, 1.0, 0.2391], ["N", 0.6667, 0.1667, 0.2391], ["N", 0.8333, 0.5, 0.2391], ["N", 0.0, 0.8333, 0.2391], ["N", 1.0, 0.3333, 0.2391], ["H", 0.3333, 1.0, 0.2612], ["H", 0.1667, 0.1667, 0.2612], ["H", 0.3333, 0.5, 0.2612], ["H", 0.5, 0.8333, 0.2612], ["H", 0.6667, 0.6667, 0.2612], ["H", 0.6667, 0.1667, 0.2612], ["H", 0.8333, 0.5, 0.2612], ["H", 0.0, 0.8333, 0.2612], ["H", 1.0, 0.3333, 0.2612], ["O", 0.6369, 0.9774, 0.6957], ["Ta", 0.9851, 0.8498, 0.6685], ["Ta", 0.8926, 0.9802, 0.837], ["O", 0.9288, 0.0858, 0.8038], ["Ta", 0.3426, 0.225, 0.7476], ["O", 0.5675, 0.6016, 0.7019], ["O", 0.4024, 0.5205, 0.8095], ["O", 0.0724, 0.0314, 0.8561], ["O", 0.97, 0.1893, 0.8566], ["O", 0.8563, 0.6217, 0.8553], ["O", 0.3889, 0.9151, 0.7503], ["Ta", 0.4427, 0.5918, 0.7292], ["O", 0.9095, 0.8399, 0.8199], ["O", 0.1477, 0.9715, 0.9077], ["Ta", 0.4881, 0.3992, 0.8206], ["Al", 0.1379, 0.9647, 0.9452], ["Ta", 0.0434, 0.3741, 0.8535], ["O", 0.1838, 0.0585, 0.7561], ["O", 0.6743, 0.8455, 0.83], ["Ta", 0.2319, 0.0687, 0.8741], ["O", 0.4575, 0.8027, 0.7974], ["O", 0.9043, 0.1054, 0.9226], ["O", 0.6578, 0.0703, 0.854], ["O", 0.984, 0.6508, 0.9162], ["O", 0.804, 0.7601, 0.9193], ["Ta", 0.5039, 0.8441, 0.6685], ["O", 0.4129, 0.285, 0.7875], ["O", 0.497, 0.9977, 0.9603], ["O", 0.156, 0.8203, 0.9593], ["O", 0.3764, 0.9215, 0.6977], ["O", 0.2572, 0.695, 0.9153], ["O", 0.8575, 0.3691, 0.853], ["O", 0.566, 0.6945, 0.7606], ["Ta", 0.676, 0.2045, 0.8269], ["O", 0.8995, 0.779, 0.7526], ["O", 0.1537, 0.615, 0.6964], ["O", 0.7395, 0.4678, 0.9045], ["O", 0.6556, 0.5876, 0.8085], ["O", 0.4877, 0.9719, 0.6455], ["O", 0.2703, 0.4613, 0.6988], ["Ta", 0.7791, 0.9114, 0.9205], ["O", 0.4293, 0.7807, 0.8601], ["O", 0.9866, 0.345, 0.6959], ["Al", 0.1836, 0.5127, 0.6683], ["Al", 0.6466, 0.3556, 0.7174], ["O", 0.3938, 0.9334, 0.9053], ["O", 0.711, 0.4703, 0.7473], ["O", 0.7908, 0.9287, 0.8767], ["Ta", 0.5551, 0.0481, 0.7213], ["O", 0.9062, 0.5975, 0.795], ["O", 0.5196, 0.084, 0.8052], ["O", 0.6156, 0.3399, 0.8315], ["Ta", 0.8943, 0.5187, 0.8808], ["O", 0.8607, 0.2361, 0.9627], ["O", 0.4944, 0.199, 0.735], ["O", 0.8248, 0.6694, 0.6439], ["Ta", 0.3058, 0.3143, 0.9387], ["O", 0.3688, 0.4122, 0.7463], ["O", 0.6279, 0.8139, 0.6471], ["O", 0.6629, 0.869, 0.9564], ["O", 0.2073, 0.374, 0.6494], ["Ta", 0.2808, 0.7836, 0.8763], ["O", 0.3359, 0.259, 0.8481], ["Al", 0.1169, 0.6609, 0.9389], ["Ta", 0.8371, 0.3372, 0.6705], ["O", 0.9743, 0.3925, 0.9022], ["O", 0.7129, 0.374, 0.6464], ["O", 0.6938, 0.2322, 0.7036], ["O", 0.114, 0.8175, 0.6482], ["O", 0.8138, 0.1914, 0.6477], ["O", 0.6418, 0.0407, 0.7548], ["O", 0.515, 0.4984, 0.649], ["Ta", 0.3618, 0.4081, 0.8788], ["O", 0.9767, 0.9857, 0.647], ["O", 0.2378, 0.462, 0.8647], ["O", 0.9888, 0.9596, 0.9596], ["O", 0.5219, 0.5141, 0.8586], ["O", 0.0812, 0.9367, 0.7019], ["O", 0.343, 0.2349, 0.9014], ["Ta", 0.8949, 0.6067, 0.7558], ["O", 0.8034, 0.2429, 0.7979], ["O", 0.1598, 0.3023, 0.9119], ["O", 0.0443, 0.2884, 0.7563], ["O", 0.8201, 0.7389, 0.6926], ["Al", 0.6169, 0.8982, 0.8641], ["O", 0.0517, 0.5058, 0.959], ["Ta", 0.6926, 0.5651, 0.6753], ["O", 0.422, 0.4844, 0.9159], ["Al", 0.8321, 0.6598, 0.8203], ["O", 0.2814, 0.2237, 0.7071], ["O", 0.7992, 0.4888, 0.6941], ["O", 0.1051, 0.6181, 0.8662], ["Al", 0.4999, 0.9585, 0.7805], ["O", 0.1069, 0.7622, 0.7403], ["Ta", 0.3492, 0.339, 0.6744], ["Ta", 0.5451, 0.6983, 0.8014], ["O", 0.4305, 0.7373, 0.7067], ["O", 0.5368, 0.3742, 0.6912], ["O", 0.2655, 0.6036, 0.7455], ["Al", 0.8108, 0.6108, 0.9288], ["O", 0.1547, 0.3173, 0.9629], ["O", 0.2694, 0.9352, 0.8574], ["O", 0.3233, 0.2045, 0.6479], ["O", 0.071, 0.386, 0.8143], ["Al", 0.0637, 0.9014, 0.7389], ["Ta", 0.4533, 0.8519, 0.9351], ["Ta", 0.0011, 0.2997, 0.9335], ["O", 0.3625, 0.7037, 0.9622], ["Al", 0.9625, 0.2482, 0.7906], ["O", 0.4367, 0.4139, 0.9668], ["Ta", 0.2645, 0.7616, 0.7224], ["Ta", 0.0937, 0.4307, 0.7298], ["O", 0.3293, 0.6682, 0.65], ["O", 0.5918, 0.8673, 0.9057], ["O", 0.9775, 0.4906, 0.7444], ["O", 0.779, 0.5742, 0.9646], ["O", 0.0135, 0.4777, 0.6489], ["O", 0.2788, 0.1332, 0.9584]]}, "definitions": "The barrier for holes is the channel's valence edge less the insulator's, and that for electrons is the insulator's conduction edge less the channel's. By our own rule, the glass's valence edge passes over one filled level for every 20 anions, which in oxides usually puts it 0.2 to 0.7 eV under the highest, and with nitrogen can put it further. Its conduction edge passes over up to as many empty levels that are spread over fewer than ten atoms.", "run_times": ["r²SCAN and HSE06 on the channel's crystal (4 atoms): 11 s on 16 vCPUs (Intel Xeon).", "melt, quench and vibrations of the glass with PET-MAD, 6 runs (96 atoms): 1,826 to 2,094 s each on 4 vCPUs (AMD EPYC).", "r²SCAN relaxation of the glass in the DFT code, 6 runs (96 atoms): 164 to 780 s each on 16 vCPUs (AMD EPYC).", "levels of the glass in the DFT code, once with HSE06 and twice with dielectric-dependent PBE0, 6 runs (96 atoms): 174 to 640 s each on 16 vCPUs (AMD EPYC, Intel Xeon).", "melt and quench of the insulator on the channel with PET-MAD, 10 runs (286 atoms): 1,157 to 2,018 s each on 16 vCPUs (AMD EPYC).", "r²SCAN relaxation of the stack in the DFT code, 10 runs (376 atoms): 320 to 786 s each on 16 vCPUs (AMD EPYC, Intel Xeon)."]}